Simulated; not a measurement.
{"material": "amorphous Si₀.₇Al₀.₃O₁.₈₅ on GaAs", "family": "amorphous insulators on silicon, germanium and other cubic channels", "design": {"channel": "GaAs", "host": "Si", "guest": "Al", "share": 0.3, "nitrogen": 0}, "what": "one periodic stack of amorphous Si₀.₇Al₀.₃O₁.₈₅ and GaAs(001), with two interfaces", "formula": "Al16Ga48As40O110Si37", "method": "A stack is periodic, with two abrupt interfaces on GaAs(001), and has no native oxide, interlayer, hydrogen or fixed charge. Both of the channel's faces end in Ga. The insulator has just enough extra anions to take the electrons of the faces' cut bonds. The insulator was melted and quenched between the faces by the learned potential PET-MAD, with every mass set to 25 u, under restraints that keep the channel whole, its back bonds free of anions, the anions apart and the film unpolarised. Then r²SCAN relaxed it for up to about eight steps at one k-point, with the channel's inner planes held, and lined up the two sides by the potentials at their atoms. The insulator's edges are medians over 6 cells of the glass alone, which PET-MAD quenched and r²SCAN relaxed. They are from PBE0 with 1/ε∞ of exact exchange, in one snapshot of PET-MAD's zero-point and 300 K vibrations. The channel's edges are HSE06's at r²SCAN's lattice, with the valence edge raised as spin–orbit coupling raises r²SCAN's. The code is our DFT code, but for the channel's lattice and spin–orbit shift and the glass's ε∞, which are VASP's.", "check_against_measurements": {"summary": "This method failed its check, against internal photoemission from one group on 12 channels and photoemission from seven groups on silicon. Between channels, a change in the insulator's conduction edge over the channel's valence edge was 0.68 eV off (root mean square), where 0.5 was allowed and predicting no change gives 0.70. A change of insulator was 0.69 eV off for electrons, against 0.64, and 0.87 for holes, against 0.92. Without silica, both were about twice as far off as predicting no change. Against internal photoemission, the conduction edges of insulators other than silica lay 0.5 eV too low on silicon, on average, and 0.5 eV too high on germanium. Barriers for holes were 0.7 eV too high on average, and Al₂O₃'s and HfO₂'s on silicon 0.9 to 2.3 eV too high. Nine of the alloy channels weren't compared, SiGe among them. The channel's gap, which the barrier for electrons subtracts, is unchecked, as are the density, the permittivity and the bonds.", "properties": {}}, "caveats": ["The potential feels no long-range field, and it sets where the ions near the interface end up, and so the interface's dipole. Melting eight pairs again in r²SCAN moved their mean barriers by up to 0.7 eV, and the standard errors leave that out.", "A stack has a gap if r²SCAN gives it over 0.3 eV at its one k-point. The others are averaged in, and the mean is unsound if they are the majority.", "By our own rule, a cell is partly crystallised if its cations' strongest Bragg peak is over half a perfect crystal's. Glassy ones have 0.15 to 0.4 of it, and some lie between.", "The hybrid's gaps of these glasses can miss those of real films by about 2 eV either way. Silica's is 9.9 eV against a measured 8.9 (Afanas'ev and Stesmans, 2000)."], "this_stack": {"electron_barrier_ev": 4.416, "hole_barrier_ev": 3.291, "r2scan_gap_at_one_k_point_ev": 1.764}, "mean_of_all_stacks": {"electron_barrier_ev": 3.763, "hole_barrier_ev": 3.944, "percent_with_a_gap": 90.0}, "partly_crystallised": false, "strongest_bragg_peak_of_the_cations": 0.149, "mean_atom_of_the_channel_faces": {"bonds_to_insulator_anions": 2.0, "bonds_to_insulator_cations": 0.312, "bonds_along_the_face": 0.0, "share_with_under_four_bonds": 0.062}, "largest_force_left_ev_angstrom": 0.047, "quench_ps": 13.8, "structure_from_learned_potential": {"lattice_angstrom": [[11.336, 0.0, 0.0], [0.0, 11.336, 0.0], [0.0, 0.0, 33.656]], "sites_fractional": [["Ga", 0.0412, 0.0272, 0.4072], ["Ga", 0.2275, 0.2443, 0.4274], ["Ga", 0.0125, 0.5288, 0.4239], ["Ga", 0.2035, 0.7497, 0.4277], ["Ga", 0.5359, 0.0335, 0.4164], ["Ga", 0.7662, 0.247, 0.4181], ["Ga", 0.5274, 0.5415, 0.4304], ["Ga", 0.7395, 0.767, 0.423], ["As", 0.12, 0.3771, 0.3818], ["As", 0.3787, 0.1427, 0.3838], ["As", 0.1321, 0.8695, 0.3728], ["As", 0.3743, 0.6377, 0.3877], ["As", 0.6316, 0.3871, 0.3856], ["As", 0.8841, 0.1289, 0.3731], ["As", 0.6196, 0.877, 0.376], ["As", 0.874, 0.6405, 0.382], ["Ga", 0.0092, 0.2593, 0.3347], ["Ga", 0.2612, 0.0073, 0.3369], ["Ga", 0.9953, 0.7489, 0.3352], ["Ga", 0.256, 0.5019, 0.3416], ["Ga", 0.5068, 0.2616, 0.339], ["Ga", 0.7523, 0.9986, 0.3353], ["Ga", 0.4923, 0.7456, 0.3378], ["Ga", 0.7544, 0.5071, 0.3394], ["As", 0.125, 0.125, 0.2947], ["As", 0.375, 0.375, 0.2947], ["As", 0.125, 0.625, 0.2947], ["As", 0.375, 0.875, 0.2947], ["As", 0.625, 0.125, 0.2947], ["As", 0.875, 0.375, 0.2947], ["As", 0.625, 0.625, 0.2947], ["As", 0.875, 0.875, 0.2947], ["Ga", 0.0, 0.0, 0.2526], ["Ga", 0.25, 0.25, 0.2526], ["Ga", 0.0, 0.5, 0.2526], ["Ga", 0.25, 0.75, 0.2526], ["Ga", 0.5, 0.0, 0.2526], ["Ga", 0.75, 0.25, 0.2526], ["Ga", 0.5, 0.5, 0.2526], ["Ga", 0.75, 0.75, 0.2526], ["As", 0.125, 0.375, 0.2105], ["As", 0.375, 0.125, 0.2105], ["As", 0.125, 0.875, 0.2105], ["As", 0.375, 0.625, 0.2105], ["As", 0.625, 0.375, 0.2105], ["As", 0.875, 0.125, 0.2105], ["As", 0.625, 0.875, 0.2105], ["As", 0.875, 0.625, 0.2105], ["Ga", 0.0, 0.25, 0.1684], ["Ga", 0.25, 0.0, 0.1684], ["Ga", 0.0, 0.75, 0.1684], ["Ga", 0.25, 0.5, 0.1684], ["Ga", 0.5, 0.25, 0.1684], ["Ga", 0.75, 0.0, 0.1684], ["Ga", 0.5, 0.75, 0.1684], ["Ga", 0.75, 0.5, 0.1684], ["As", 0.125, 0.125, 0.1263], ["As", 0.375, 0.375, 0.1263], ["As", 0.125, 0.625, 0.1263], ["As", 0.375, 0.875, 0.1263], ["As", 0.625, 0.125, 0.1263], ["As", 0.875, 0.375, 0.1263], ["As", 0.625, 0.625, 0.1263], ["As", 0.875, 0.875, 0.1263], ["Ga", 0.999, 0.001, 0.0827], ["Ga", 0.2461, 0.2551, 0.0858], ["Ga", 0.0058, 0.4955, 0.0842], ["Ga", 0.258, 0.7458, 0.0841], ["Ga", 0.5067, 0.991, 0.0871], ["Ga", 0.7511, 0.2476, 0.0837], ["Ga", 0.5075, 0.4953, 0.082], ["Ga", 0.7549, 0.7471, 0.0843], ["As", 0.1316, 0.3786, 0.0391], ["As", 0.3809, 0.1251, 0.051], ["As", 0.139, 0.8799, 0.0432], ["As", 0.3914, 0.6326, 0.0406], ["As", 0.6464, 0.3799, 0.0398], ["As", 0.8716, 0.1248, 0.0377], ["As", 0.6325, 0.8746, 0.0437], ["As", 0.8832, 0.6201, 0.0418], ["Ga", 0.9847, 0.2712, 0.9993], ["Ga", 0.2568, 0.025, 0.0054], ["Ga", 0.0271, 0.734, 0.0081], ["Ga", 0.2567, 0.5202, 0.001], ["Ga", 0.5263, 0.2287, 0.0134], ["Ga", 0.7264, 0.0104, 0.9974], ["Ga", 0.5522, 0.7268, 0.9989], ["Ga", 0.7764, 0.5138, 0.9888], ["O", 0.7249, 0.7447, 0.6176], ["O", 0.0804, 0.5399, 0.8348], ["O", 0.0319, 0.1072, 0.6722], ["Si", 0.2063, 0.9932, 0.4797], ["O", 0.1596, 0.087, 0.4415], ["Si", 0.6076, 0.625, 0.4999], ["O", 0.8524, 0.9215, 0.6513], ["O", 0.2666, 0.3209, 0.4718], ["O", 0.7578, 0.9277, 0.9501], ["Al", 0.6723, 0.8637, 0.8336], ["Si", 0.5929, 0.7005, 0.6303], ["O", 0.4255, 0.6872, 0.7317], ["O", 0.2175, 0.8321, 0.9336], ["Al", 0.3351, 0.1951, 0.5726], ["O", 0.9213, 0.4688, 0.4618], ["Si", 0.8801, 0.8757, 0.696], ["O", 0.0039, 0.8206, 0.7889], ["O", 0.2378, 0.3106, 0.5498], ["O", 0.7927, 0.0564, 0.5077], ["O", 0.132, 0.695, 0.5523], ["O", 0.129, 0.6204, 0.441], ["O", 0.594, 0.1011, 0.9816], ["O", 0.3393, 0.3, 0.6145], ["O", 0.8127, 0.7519, 0.6975], ["O", 0.6778, 0.4006, 0.6734], ["O", 0.6965, 0.4688, 0.8003], ["O", 0.1637, 0.4976, 0.5977], ["O", 0.3907, 0.1579, 0.835], ["O", 0.5104, 0.9519, 0.5517], ["Si", 0.4694, 0.2337, 0.8685], ["Si", 0.1687, 0.0285, 0.7986], ["O", 0.4692, 0.2101, 0.6869], ["O", 0.7727, 0.748, 0.9147], ["Si", 0.2013, 0.7936, 0.578], ["O", 0.5174, 0.5224, 0.4839], ["Si", 0.0315, 0.853, 0.8353], ["Al", 0.1871, 0.3192, 0.6053], ["O", 0.6823, 0.1071, 0.4348], ["O", 0.9391, 0.8418, 0.8712], ["O", 0.4494, 0.0291, 0.7392], ["O", 0.5355, 0.9382, 0.8105], ["O", 0.8835, 0.3038, 0.6668], ["Si", 0.8002, 0.0279, 0.7717], ["Si", 0.0986, 0.5577, 0.5555], ["O", 0.576, 0.5613, 0.6297], ["Si", 0.8181, 0.054, 0.5558], ["O", 0.8892, 0.3891, 0.974], ["O", 0.9773, 0.3924, 0.8855], ["O", 0.3616, 0.9414, 0.8813], ["O", 0.3876, 0.2403, 0.7606], ["O", 0.2952, 0.3639, 0.8206], ["O", 0.1752, 0.0573, 0.912], ["O", 0.7625, 0.4612, 0.5996], ["Si", 0.8028, 0.3878, 0.6952], ["O", 0.3525, 0.993, 0.482], ["Si", 0.0114, 0.2492, 0.6746], ["Al", 0.8152, 0.4919, 0.5527], ["O", 0.6533, 0.6243, 0.7293], ["Si", 0.3934, 0.1516, 0.7212], ["Al", 0.4045, 0.9877, 0.8348], ["O", 0.761, 0.5268, 0.9293], ["O", 0.3878, 0.3234, 0.8946], ["O", 0.4252, 0.2432, 0.9661], ["O", 0.6904, 0.1135, 0.5709], ["Si", 0.1359, 0.7158, 0.939], ["O", 0.1032, 0.3208, 0.648], ["O", 0.8566, 0.6393, 0.7649], ["O", 0.0796, 0.9891, 0.8333], ["O", 0.9718, 0.9878, 0.9392], ["Al", 0.0952, 0.0516, 0.5677], ["O", 0.5685, 0.0017, 0.4803], ["Si", 0.7965, 0.6311, 0.7217], ["Al", 0.9213, 0.276, 0.7654], ["O", 0.1932, 0.7573, 0.7462], ["O", 0.6445, 0.6009, 0.9966], ["O", 0.8698, 0.2446, 0.4574], ["O", 0.9996, 0.7586, 0.9504], ["O", 0.3256, 0.8194, 0.5519], ["O", 0.2762, 0.5336, 0.7685], ["Si", 0.3104, 0.2391, 0.7999], ["O", 0.6637, 0.0673, 0.7615], ["O", 0.0176, 0.8455, 0.7056], ["Si", 0.4172, 0.3661, 0.9395], ["O", 0.7499, 0.3066, 0.9102], ["O", 0.8295, 0.3638, 0.5239], ["O", 0.1582, 0.6468, 0.9816], ["Al", 0.4668, 0.2517, 0.638], ["O", 0.193, 0.1484, 0.5918], ["Si", 0.7611, 0.8822, 0.617], ["Si", 0.5797, 0.0447, 0.5905], ["O", 0.5302, 0.736, 0.5193], ["O", 0.5022, 0.7569, 0.5978], ["O", 0.5662, 0.3064, 0.8435], ["Si", 0.664, 0.8432, 0.9243], ["Si", 0.1803, 0.3566, 0.5086], ["O", 0.3561, 0.0049, 0.9562], ["Al", 0.2808, 0.6372, 0.7299], ["Al", 0.2105, 0.5934, 0.6376], ["Al", 0.8992, 0.3319, 0.9234], ["O", 0.1469, 0.6219, 0.9045], ["O", 0.5538, 0.4108, 0.9398], ["O", 0.8608, 0.5568, 0.8488], ["O", 0.4261, 0.1542, 0.531], ["Al", 0.1146, 0.1058, 0.7157], ["O", 0.5697, 0.3318, 0.6127], ["O", 0.7744, 0.8937, 0.4551], ["O", 0.0375, 0.2489, 0.7263], ["O", 0.2976, 0.589, 0.8461], ["O", 0.8434, 0.966, 0.7304], ["O", 0.5599, 0.757, 0.6725], ["O", 0.2363, 0.5736, 0.6856], ["Al", 0.4788, 0.1037, 0.9461], ["O", 0.2373, 0.7306, 0.619], ["O", 0.7025, 0.7067, 0.8368], ["O", 0.7142, 0.5897, 0.5273], ["O", 0.1307, 0.1068, 0.9858], ["O", 0.643, 0.6673, 0.4522], ["O", 0.1128, 0.9896, 0.7543], ["O", 0.1757, 0.8627, 0.4653], ["O", 0.5171, 0.1332, 0.8977], ["Si", 0.465, 0.8021, 0.5555], ["O", 0.2615, 0.1231, 0.7088], ["Al", 0.9021, 0.86, 0.9217], ["O", 0.8529, 0.5241, 0.6967], ["Si", 0.3323, 0.5012, 0.8093], ["O", 0.1437, 0.7679, 0.8466], ["Si", 0.5598, 0.9708, 0.7608], ["O", 0.887, 0.1338, 0.782], ["O", 0.1483, 0.0455, 0.5179], ["Si", 0.7166, 0.0125, 0.4715], ["O", 0.961, 0.54, 0.5579], ["O", 0.5526, 0.8004, 0.9496], ["Si", 0.652, 0.4371, 0.6271], ["O", 0.7826, 0.9341, 0.8079], ["O", 0.3246, 0.4556, 0.9572], ["O", 0.162, 0.4957, 0.5175], ["O", 0.6308, 0.8991, 0.8824], ["O", 0.9457, 0.1013, 0.5663], ["O", 0.2925, 0.9652, 0.8021], ["O", 0.5955, 0.8437, 0.7438], ["Si", 0.5533, 0.7242, 0.7193], ["Si", 0.5909, 0.442, 0.8287], ["O", 0.8088, 0.9191, 0.5733], ["O", 0.9518, 0.3692, 0.8059], ["O", 0.0503, 0.3024, 0.4992], ["O", 0.9968, 0.2175, 0.9425], ["Al", 0.7754, 0.5993, 0.8045], ["Si", 0.0822, 0.8378, 0.7482], ["Si", 0.6717, 0.4229, 0.9134], ["Si", 0.9166, 0.3473, 0.4875], ["Si", 0.9686, 0.454, 0.8427], ["Al", 0.7558, 0.6241, 0.8819], ["O", 0.4675, 0.1176, 0.6059], ["O", 0.4747, 0.5027, 0.8125], ["O", 0.6346, 0.9552, 0.6224], ["O", 0.634, 0.5013, 0.8734], ["Si", 0.1663, 0.6309, 0.8563], ["O", 0.1853, 0.1705, 0.7971], ["Si", 0.4582, 0.0331, 0.5111], ["O", 0.1258, 0.9094, 0.5836], ["Si", 0.2751, 0.9549, 0.9175], ["Si", 0.0666, 0.0885, 0.9427], ["O", 0.8048, 0.3327, 0.7386]]}, "structure_after_r2scan": {"lattice_angstrom": [[11.336, 0.0, 0.0], [0.0, 11.336, 0.0], [0.0, 0.0, 33.656]], "sites_fractional": [["Ga", 0.0305, 0.0206, 0.4071], ["Ga", 0.2141, 0.2416, 0.4274], ["Ga", 0.0061, 0.5233, 0.4241], ["Ga", 0.1889, 0.75, 0.4271], ["Ga", 0.525, 0.0298, 0.4151], ["Ga", 0.7586, 0.239, 0.4178], ["Ga", 0.5159, 0.5331, 0.4277], ["Ga", 0.7248, 0.7599, 0.4226], ["As", 0.1127, 0.3741, 0.381], ["As", 0.3713, 0.1431, 0.3839], ["As", 0.128, 0.8699, 0.3712], ["As", 0.367, 0.6358, 0.3868], ["As", 0.6272, 0.3827, 0.3853], ["As", 0.877, 0.124, 0.3724], ["As", 0.6111, 0.874, 0.375], ["As", 0.8682, 0.6388, 0.3828], ["Ga", 0.0046, 0.2546, 0.3347], ["Ga", 0.26, 0.0073, 0.3369], ["Ga", 0.9911, 0.7451, 0.3353], ["Ga", 0.2519, 0.4996, 0.3416], ["Ga", 0.5044, 0.259, 0.3389], ["Ga", 0.747, 0.9938, 0.3352], ["Ga", 0.4872, 0.7402, 0.3372], ["Ga", 0.7517, 0.5041, 0.3397], ["As", 0.125, 0.125, 0.2947], ["As", 0.375, 0.375, 0.2947], ["As", 0.125, 0.625, 0.2947], ["As", 0.375, 0.875, 0.2947], ["As", 0.625, 0.125, 0.2947], ["As", 0.875, 0.375, 0.2947], ["As", 0.625, 0.625, 0.2947], ["As", 0.875, 0.875, 0.2947], ["Ga", 0.0, 0.0, 0.2526], ["Ga", 0.25, 0.25, 0.2526], ["Ga", 0.0, 0.5, 0.2526], ["Ga", 0.25, 0.75, 0.2526], ["Ga", 0.5, 0.0, 0.2526], ["Ga", 0.75, 0.25, 0.2526], ["Ga", 0.5, 0.5, 0.2526], ["Ga", 0.75, 0.75, 0.2526], ["As", 0.125, 0.375, 0.2105], ["As", 0.375, 0.125, 0.2105], ["As", 0.125, 0.875, 0.2105], ["As", 0.375, 0.625, 0.2105], ["As", 0.625, 0.375, 0.2105], ["As", 0.875, 0.125, 0.2105], ["As", 0.625, 0.875, 0.2105], ["As", 0.875, 0.625, 0.2105], ["Ga", 0.0, 0.25, 0.1684], ["Ga", 0.25, 0.0, 0.1684], ["Ga", 0.0, 0.75, 0.1684], ["Ga", 0.25, 0.5, 0.1684], ["Ga", 0.5, 0.25, 0.1684], ["Ga", 0.75, 0.0, 0.1684], ["Ga", 0.5, 0.75, 0.1684], ["Ga", 0.75, 0.5, 0.1684], ["As", 0.125, 0.125, 0.1263], ["As", 0.375, 0.375, 0.1263], ["As", 0.125, 0.625, 0.1263], ["As", 0.375, 0.875, 0.1263], ["As", 0.625, 0.125, 0.1263], ["As", 0.875, 0.375, 0.1263], ["As", 0.625, 0.625, 0.1263], ["As", 0.875, 0.875, 0.1263], ["Ga", 0.9974, 0.0017, 0.0823], ["Ga", 0.2444, 0.2557, 0.0852], ["Ga", 0.0038, 0.4967, 0.084], ["Ga", 0.2556, 0.7467, 0.0839], ["Ga", 0.5048, 0.9927, 0.0867], ["Ga", 0.7496, 0.2478, 0.083], ["Ga", 0.5047, 0.4969, 0.0815], ["Ga", 0.7535, 0.7478, 0.0839], ["As", 0.1252, 0.3764, 0.0384], ["As", 0.3751, 0.1225, 0.0499], ["As", 0.1335, 0.8774, 0.0424], ["As", 0.3844, 0.6306, 0.0397], ["As", 0.6401, 0.3785, 0.0388], ["As", 0.8662, 0.122, 0.0368], ["As", 0.6274, 0.873, 0.0433], ["As", 0.8755, 0.616, 0.0416], ["Ga", 0.9756, 0.2709, 0.9987], ["Ga", 0.2486, 0.0226, 0.0044], ["Ga", 0.0174, 0.7321, 0.0081], ["Ga", 0.2468, 0.5179, 0.0003], ["Ga", 0.519, 0.2271, 0.0118], ["Ga", 0.718, 0.0082, 0.9961], ["Ga", 0.5425, 0.7264, 0.9984], ["Ga", 0.7659, 0.5098, 0.9877], ["O", 0.6976, 0.7331, 0.6171], ["O", 0.0602, 0.5344, 0.8347], ["O", 0.0062, 0.1034, 0.6712], ["Si", 0.1832, 0.989, 0.4792], ["O", 0.1463, 0.0856, 0.4407], ["Si", 0.5859, 0.6158, 0.4976], ["O", 0.8236, 0.9147, 0.6497], ["O", 0.2455, 0.3246, 0.471], ["O", 0.7469, 0.9253, 0.9484], ["Al", 0.6506, 0.8579, 0.8326], ["Si", 0.5646, 0.6866, 0.6278], ["O", 0.3975, 0.6859, 0.7321], ["O", 0.2023, 0.8286, 0.9337], ["Al", 0.3128, 0.1915, 0.5712], ["O", 0.9141, 0.4655, 0.462], ["Si", 0.8505, 0.8729, 0.6951], ["O", 0.9786, 0.8144, 0.7887], ["O", 0.2264, 0.3132, 0.5493], ["O", 0.7722, 0.0505, 0.5073], ["O", 0.0986, 0.6921, 0.5537], ["O", 0.1323, 0.6094, 0.4367], ["O", 0.5849, 0.0985, 0.9805], ["O", 0.3172, 0.292, 0.6148], ["O", 0.7795, 0.7515, 0.6974], ["O", 0.6542, 0.3955, 0.672], ["O", 0.6763, 0.4632, 0.7996], ["O", 0.139, 0.4928, 0.5975], ["O", 0.3703, 0.1499, 0.834], ["O", 0.4847, 0.941, 0.5493], ["Si", 0.4509, 0.2256, 0.8671], ["Si", 0.1448, 0.0221, 0.7976], ["O", 0.4456, 0.1949, 0.686], ["O", 0.7559, 0.7427, 0.9145], ["Si", 0.1789, 0.7873, 0.5772], ["O", 0.498, 0.5124, 0.4809], ["Si", 0.0102, 0.8472, 0.8348], ["Al", 0.1656, 0.3139, 0.6054], ["O", 0.6711, 0.1006, 0.4339], ["O", 0.9201, 0.8367, 0.8714], ["O", 0.4204, 0.0192, 0.7393], ["O", 0.512, 0.9261, 0.8088], ["O", 0.8624, 0.3039, 0.6659], ["Si", 0.7725, 0.025, 0.7703], ["Si", 0.0729, 0.5526, 0.5556], ["O", 0.5482, 0.5472, 0.6261], ["Si", 0.7927, 0.0428, 0.5555], ["O", 0.8793, 0.3863, 0.9732], ["O", 0.9566, 0.3856, 0.8843], ["O", 0.345, 0.9328, 0.8801], ["O", 0.3641, 0.2325, 0.7595], ["O", 0.2758, 0.3568, 0.82], ["O", 0.1626, 0.0538, 0.9113], ["O", 0.7373, 0.4486, 0.5975], ["Si", 0.7794, 0.3868, 0.6938], ["O", 0.3291, 0.9787, 0.4808], ["Si", 0.9886, 0.2459, 0.6741], ["Al", 0.79, 0.482, 0.5509], ["O", 0.6235, 0.6174, 0.7273], ["Si", 0.3673, 0.1418, 0.7207], ["Al", 0.3819, 0.9783, 0.833], ["O", 0.745, 0.522, 0.9283], ["O", 0.3721, 0.3168, 0.8937], ["O", 0.4136, 0.2379, 0.9654], ["O", 0.663, 0.1011, 0.5693], ["Si", 0.121, 0.712, 0.9387], ["O", 0.0831, 0.3163, 0.6483], ["O", 0.8279, 0.6374, 0.7635], ["O", 0.0561, 0.9837, 0.8325], ["O", 0.9624, 0.9812, 0.9405], ["Al", 0.0715, 0.0473, 0.567], ["O", 0.5464, 0.0001, 0.4783], ["Si", 0.7663, 0.6287, 0.7207], ["Al", 0.896, 0.2727, 0.7645], ["O", 0.1638, 0.7492, 0.7446], ["O", 0.6402, 0.6052, 0.9958], ["O", 0.8671, 0.24, 0.4554], ["O", 0.9846, 0.7533, 0.9508], ["O", 0.3002, 0.8051, 0.5486], ["O", 0.2547, 0.5263, 0.7679], ["Si", 0.289, 0.2317, 0.7993], ["O", 0.6351, 0.0615, 0.7605], ["O", 0.9871, 0.8399, 0.7053], ["Si", 0.4019, 0.3602, 0.9386], ["O", 0.7325, 0.2999, 0.9117], ["O", 0.8046, 0.3573, 0.5204], ["O", 0.1472, 0.6446, 0.9815], ["Al", 0.4436, 0.2382, 0.6373], ["O", 0.1663, 0.1499, 0.5893], ["Si", 0.7323, 0.871, 0.6159], ["Si", 0.5521, 0.0329, 0.5888], ["O", 0.5057, 0.7282, 0.515], ["O", 0.4789, 0.743, 0.5938], ["O", 0.5471, 0.2981, 0.8418], ["Si", 0.6504, 0.8409, 0.9234], ["Si", 0.1634, 0.3574, 0.5091], ["O", 0.3445, 0.0001, 0.9552], ["Al", 0.255, 0.6308, 0.7296], ["Al", 0.1896, 0.5877, 0.6367], ["Al", 0.8835, 0.324, 0.923], ["O", 0.1304, 0.6186, 0.904], ["O", 0.5372, 0.4087, 0.9396], ["O", 0.8414, 0.5527, 0.8478], ["O", 0.3992, 0.1448, 0.5289], ["Al", 0.0877, 0.0994, 0.7149], ["O", 0.5496, 0.3144, 0.6122], ["O", 0.751, 0.8841, 0.4561], ["O", 0.0125, 0.2427, 0.7259], ["O", 0.2779, 0.5833, 0.8451], ["O", 0.8162, 0.9679, 0.7282], ["O", 0.5245, 0.7416, 0.6695], ["O", 0.2135, 0.5674, 0.6847], ["Al", 0.4678, 0.0984, 0.9453], ["O", 0.2194, 0.7231, 0.6176], ["O", 0.6815, 0.7011, 0.8367], ["O", 0.6905, 0.5818, 0.526], ["O", 0.1222, 0.1045, 0.9853], ["O", 0.6279, 0.656, 0.4499], ["O", 0.0864, 0.9831, 0.7536], ["O", 0.1409, 0.8626, 0.463], ["O", 0.501, 0.1267, 0.8964], ["Si", 0.4398, 0.7899, 0.552], ["O", 0.2347, 0.1159, 0.7085], ["Al", 0.8879, 0.8566, 0.922], ["O", 0.8253, 0.5243, 0.6951], ["Si", 0.3123, 0.4942, 0.8086], ["O", 0.1231, 0.7623, 0.8453], ["Si", 0.5339, 0.962, 0.7592], ["O", 0.8574, 0.1319, 0.7813], ["O", 0.1251, 0.0416, 0.5171], ["Si", 0.6966, 0.0055, 0.4712], ["O", 0.9363, 0.5286, 0.5564], ["O", 0.5395, 0.8038, 0.95], ["Si", 0.6273, 0.4247, 0.6253], ["O", 0.7582, 0.9283, 0.8057], ["O", 0.3094, 0.4499, 0.9564], ["O", 0.1419, 0.4967, 0.5174], ["O", 0.6154, 0.896, 0.8816], ["O", 0.9201, 0.0892, 0.5666], ["O", 0.2675, 0.9569, 0.8014], ["O", 0.5709, 0.8392, 0.7395], ["Si", 0.5242, 0.7178, 0.7171], ["Si", 0.5713, 0.4346, 0.828], ["O", 0.7796, 0.9069, 0.5719], ["O", 0.9299, 0.3657, 0.8047], ["O", 0.0332, 0.2996, 0.5028], ["O", 0.9836, 0.2122, 0.9422], ["Al", 0.7536, 0.594, 0.8042], ["Si", 0.0541, 0.8314, 0.7475], ["Si", 0.6554, 0.4174, 0.9132], ["Si", 0.9031, 0.3429, 0.4872], ["Si", 0.9481, 0.4488, 0.8419], ["Al", 0.738, 0.6199, 0.8816], ["O", 0.4396, 0.1067, 0.6036], ["O", 0.4547, 0.4957, 0.8123], ["O", 0.6051, 0.943, 0.6208], ["O", 0.6165, 0.4923, 0.8727], ["Si", 0.147, 0.6257, 0.8556], ["O", 0.1634, 0.1639, 0.7965], ["Si", 0.434, 0.024, 0.5094], ["O", 0.1111, 0.9074, 0.5833], ["Si", 0.2613, 0.9499, 0.9168], ["Si", 0.0555, 0.0842, 0.9427], ["O", 0.7823, 0.3328, 0.7373]]}, "definitions": "The barrier for holes is the channel's valence edge less the insulator's, and that for electrons is the insulator's conduction edge less the channel's. By our own rule, the glass's valence edge passes over one filled level for every 20 anions, which in oxides usually puts it 0.2 to 0.7 eV under the highest, and with nitrogen can put it further. Its conduction edge passes over up to as many empty levels that are spread over fewer than ten atoms.", "run_times": ["r²SCAN and HSE06 on the channel's crystal in our DFT code (8 atoms): 46 s on 16 vCPUs (Intel Xeon).", "melt, quench and vibrations of the glass with PET-MAD, 6 runs (114 atoms): 998 to 3,211 s each on 4 vCPUs (AMD EPYC, Intel Xeon).", "r²SCAN relaxation of the glass in our DFT code, 6 runs (114 atoms): 89 to 119 s each on 16 vCPUs (AMD EPYC).", "levels of the glass in our DFT code, once with HSE06 and twice with dielectric-dependent PBE0, 6 runs (114 atoms): 182 to 553 s each on 16 vCPUs (AMD EPYC).", "melt and quench of the insulator on the channel with PET-MAD, 10 runs (251 atoms): 594 to 1,567 s each on 16 vCPUs (AMD EPYC, Intel Xeon).", "r²SCAN relaxation of the stack in our DFT code, 10 runs (251 atoms): 137 to 491 s each on 16 vCPUs (AMD EPYC, Intel Xeon)."]}